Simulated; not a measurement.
{"subject": "A step of wet etching: the Si–Ge bond of SiH(SiH₃)₂–GeH₃, attacked in water by OH⁻, with 3 further water molecules", "context": "The cluster is a free molecule that stands for one site of SiGe, with no lattice to hold it. The etchant is met in TMAH, KOH and ammonia baths. Clusters and etchants are crossed systematically, so this needn't be a workable etch, and one step's rate isn't a film's etch rate.", "cluster_smiles": "[SiH3][SiH:1]([SiH3])[GeH3:2]", "etchant_smiles": "[OH-:3]", "numbered_atoms": "1 is the centre, 2 leaves it, and 3 or an atom like it attacks. Protons on N, O, S and halogens are free to move, so the names are of the starting forms.", "total_charge": -1, "method": {"search": "A learned potential (OrbMol-v2), with a correction for the solvent that we fitted to DFT, searched at random for the complexes, intermediates and saddles, with protons passing directly or by way of the other molecules. It kept only paths on which the named etchant breaks the named bond, though a water may bind the centre too, and which leave the cluster's other bonds whole. So an attack by another of the molecules, on another bond or on a capping group may be faster. Most of that search ran on a quicker network that we taught to copy the potential, which then refined the lowest. All structures are closed shells, so no path by way of radicals, or of the solid's own electrons and holes, was searched.", "structures_and_vibrations": "B3LYP-D4 in PySCF, in a C-PCM continuum of water with SMD's radii (but at least 2 Å for metals), then converged the lowest candidates, followed each saddle downhill to both its ends by relaxations in short steps, and gave the vibrations, by differences of its forces. Its basis is def2-SVP on H to F, and def2-TZVP on heavier atoms without the main groups' f functions, with diffuse functions on N, chalcogens and halogens. Every structure, vibration and energy here is from DFT or beyond. ", "energies": "Final energies are single points by PySCF, in the def2-TZVPD basis with density fitting, in SMD's continuum of water at 25 °C, with SMD18's radii for Br and I and at least 2 Å for each metal. Elements past Kr have def2's scalar-relativistic core potentials, and there is no other relativity, no spin–orbit coupling and no counterpoise correction. The second continuum is C-PCM, with 1.2 times the van der Waals radii (1.32 Å for H, and at least 2.4 Å for metals) and no surface tensions. The values in a vacuum are on the same structures. There most ions with two or more negative charges don't bind their last electrons, which only the basis holds in. CCSD(T) is a composite estimate of its basis limit in a vacuum, with ωB97M-V's solvation energy added: Hartree–Fock in quadruple zeta, MP2's correlation extrapolated from triple and quadruple zeta (both by PySCF), and Psi4's DLPNO-CCSD(T) less its local MP2 in triple zeta, with its normal cut-offs, but for a tight one on pairs and looser ones on triples. The bases are jun-cc-pV(n+d)Z for H, B to F and Al to Cl, cc-pwCVnZ for the d block, and aug-cc-pwCVnZ less its highest diffuse shell for the heavier p block, with core potentials from Cu on. The d block's outer cores and the heavier p block's d shells are correlated, and other cores are frozen. On 14 small reactions of ours, the local approximation was 0.014 eV (0.6% of their mean size) from canonical CCSD(T) on average, and at most 0.04 eV (3%), and bound every complex a little too weakly.", "charges_and_bond_orders": "Charges, Wiberg's bond orders (both in intrinsic atomic orbitals) and frontier levels are ωB97M-V's in SMD. Atoms are numbered by their lines in that point's own structure, and angles are in degrees.", "free_energies": "A free energy adds to each method's energy the zero-point and thermal terms of a rigid rotor and harmonic oscillator, with Grimme's free-rotor entropy for soft modes, at 1 mol/L. Each state is the lowest arrangement that was found for it, with no symmetry number or entropy of conformers, so values are for one bond. Changes of conformer and of hydrogen bonds, the moves of protons away from an intermediate's centre or within the reactants' and products' complexes, and a metal's uptake of water are all taken to be fast.", "barriers_and_rates": "The barrier is the largest rise in free energy along the path, from the separate reactants, their complex, or any intermediate that is reached before that rise's top. B3LYP-D4, with estimated thermal terms, judges which minima off the path are so reached. But where such a minimum seemed deep enough to raise the barrier, and its way in lay within about 30 kJ/mol of that top, ωB97M-V at 25 °C settles it for all methods. Every method's barrier is along the path that is lowest by ωB97M-V, which needn't be its own lowest. Rates are Eyring's, with no tunnelling or recrossing. The continuum is that of pure water at 25 °C at every temperature, which is a rough stand-in for a hot or concentrated bath, and its own entropy is counted in the energy. Bringing molecules together costs a gas's entropy here, so a barrier from the separate reactants probably grows too fast with temperature, by roughly 15 kJ/mol in 100 K, and these rates give no reliable activation energy."}, "known_errors": "These calculations missed their check against measurements, in every method. On 31 measured rates of molecules in water, ωB97M-V's barriers are 13 kJ/mol (17%) off on average, which is over a hundredfold in rate. It orders 49 of 53 clearly different pairs of molecules' rates rightly, but its differences are about as far off as the measured ones are large. Against 19 etch rates of Si, Ge and their compounds, each taken as one site's barrier, it's 27 kJ/mol (30%) off, and orders only 16 of 21 clear pairs rightly, so it doesn't predict selectivities. Its 22 activation energies are 30 kJ/mol (51%) too low on average. No molecule tested an oxidation, fluoride's attack on Si, or any bond of Si or Ge but Si–O, and nothing tested HfO₂, ZrO₂, a low-k film or any III–V compound but AlN. For bonds of Ge, ωB97M-V rightly makes SiGe slower than Si in TMAH, but with a barrier 40 kJ/mol (46%) too high. That of Ge in H₂O₂ is 57 (83%) too high, which wrongly makes it slower than Si there, though it really etches far faster. Water's own path also runs in such a bath, so a barrier above water's doesn't mean that this etchant slows the step. In our own tests, three new searches in place of the one, with an earlier and less thorough way of following them up, moved 102 barriers by 4 kJ/mol (6%) on average, 13 of them by over 10, and by at most 26. Converging and vibrating the structures again in a triple-zeta basis on every atom moved 21 smaller cases' barriers by 1.2 kJ/mol (1.4%) on average, and by at most 4. The forces leave out the grid's response. Adding it, on a finer grid, moved 34 structures' free energies by 0.3 kJ/mol on average (0.4% of a typical barrier), and by at most 3.", "separate_reactants": {"about": "The zero of every level is the cluster alone at 1 mol/L, and the etchant together with its waters at 1 mol/L, each in the continuum.", "cluster": {"centre": "Si2", "centre's_charge": 0.04, "centre's_neighbours": [{"atoms": "Si2–Ge4", "group": "GeH₃, which leaves", "length_ang": 2.394, "bond_order": 0.99, "charge": 0.25}, {"atoms": "Si2–Si1", "group": "SiH₃", "length_ang": 2.345, "bond_order": 1.0, "charge": 0.41, "angle_from_the_leaving_atom": 110}, {"atoms": "Si2–Si3", "group": "SiH₃", "length_ang": 2.345, "bond_order": 1.0, "charge": 0.41, "angle_from_the_leaving_atom": 110}, {"atoms": "Si2–H8", "group": "H", "length_ang": 1.491, "bond_order": 0.96, "charge": -0.1, "angle_from_the_leaving_atom": 109}], "highest_filled_eV": -9.611, "lowest_empty_eV": 1.115}, "etchant_with_its_waters": {"molecules": "OH⁻ + 3 H₂O", "highest_filled_eV": -9.85}}, "mechanism": "associative: the centre takes a new group, and the bond breaks afterwards", "lowest_path_found": [{"point": "the reactants' complex", "molecules": "GeSi₃H₁₀ + OH⁻ + 3 H₂O", "free_energy_at_25_C_kJ_per_mol": {"ωB97M-V": 32.0, "PBE0-D3(BJ)": 31.7, "r²SCAN-D4": 31.6, "LC-ωPBE-D3(BJ)": 32.8, "ωB97M-V in C-PCM": 42.8}, "energy_without_thermal_terms_by_ωB97M-V_kJ_per_mol": -22.1, "centre": "Si2", "centre's_charge": 0.04, "centre's_neighbours": [{"atoms": "Si2–Ge4", "group": "GeH₃, which leaves", "length_ang": 2.393, "bond_order": 0.99, "charge": 0.25}, {"atoms": "Si2–Si1", "group": "SiH₃", "length_ang": 2.345, "bond_order": 1.0, "charge": 0.41, "angle_from_the_leaving_atom": 108}, {"atoms": "Si2–Si3", "group": "SiH₃", "length_ang": 2.344, "bond_order": 1.0, "charge": 0.4, "angle_from_the_leaving_atom": 111}, {"atoms": "Si2–H12", "group": "H", "length_ang": 1.488, "bond_order": 0.96, "charge": -0.1, "angle_from_the_leaving_atom": 110}], "imaginary_modes_counted_as_real_per_cm": ["8i"]}, {"point": "saddle 1", "what": "Between the two ends of its descents, Si2–O5 forms.", "unstable_mode_per_cm": "105i", "that_mode_mostly_changes": ["Si2–O5"], "free_energy_at_25_C_kJ_per_mol": {"ωB97M-V": 52.4, "PBE0-D3(BJ)": 57.2, "r²SCAN-D4": 52.6, "LC-ωPBE-D3(BJ)": 61.4, "ωB97M-V in C-PCM": 43.5}, "energy_without_thermal_terms_by_ωB97M-V_kJ_per_mol": -14.3, "centre": "Si2", "centre's_charge": 0.2, "centre's_neighbours": [{"atoms": "Si2–Ge4", "group": "GeH₃, which leaves", "length_ang": 2.448, "bond_order": 0.88, "charge": 0.11}, {"atoms": "Si2–Si1", "group": "SiH₃", "length_ang": 2.335, "bond_order": 0.99, "charge": 0.4, "angle_from_the_leaving_atom": 101}, {"atoms": "Si2–Si3", "group": "SiH₃", "length_ang": 2.335, "bond_order": 0.99, "charge": 0.4, "angle_from_the_leaving_atom": 102}, {"atoms": "Si2–O5", "group": "OH", "length_ang": 2.387, "bond_order": 0.14, "charge": -0.91, "hydrogen_bonds_accepted": 2, "angle_from_the_leaving_atom": 176}, {"atoms": "Si2–H12", "group": "H", "length_ang": 1.483, "bond_order": 0.94, "charge": -0.12, "angle_from_the_leaving_atom": 99}]}, {"point": "intermediate 1", "what": "an adduct", "molecules": "GeSi₃H₁₁O⁻ + 3 H₂O", "free_energy_at_25_C_kJ_per_mol": {"ωB97M-V": 23.0, "PBE0-D3(BJ)": 30.1, "r²SCAN-D4": 28.5, "LC-ωPBE-D3(BJ)": 42.8, "ωB97M-V in C-PCM": 12.2}, "energy_without_thermal_terms_by_ωB97M-V_kJ_per_mol": -41.1, "centre": "Si2", "centre's_charge": 0.52, "centre's_neighbours": [{"atoms": "Si2–Ge4", "group": "GeH₃, which leaves", "length_ang": 2.9, "bond_order": 0.41, "charge": -0.2}, {"atoms": "Si2–Si1", "group": "SiH₃", "length_ang": 2.333, "bond_order": 0.98, "charge": 0.35, "angle_from_the_leaving_atom": 80}, {"atoms": "Si2–Si3", "group": "SiH₃", "length_ang": 2.333, "bond_order": 0.98, "charge": 0.35, "angle_from_the_leaving_atom": 81}, {"atoms": "Si2–O5", "group": "OH", "length_ang": 1.778, "bond_order": 0.51, "charge": -0.86, "hydrogen_bonds_accepted": 2, "angle_from_the_leaving_atom": 172}, {"atoms": "Si2–H12", "group": "H", "length_ang": 1.483, "bond_order": 0.91, "charge": -0.14, "angle_from_the_leaving_atom": 79}]}, {"point": "saddle 2", "what": "Between the two ends of its descents, Si2–Ge4 breaks.", "unstable_mode_per_cm": "97i", "that_mode_mostly_changes": ["Si2–Ge4"], "free_energy_at_25_C_kJ_per_mol": {"ωB97M-V": 56.8, "PBE0-D3(BJ)": 62.7, "r²SCAN-D4": 59.2, "LC-ωPBE-D3(BJ)": 79.4, "ωB97M-V in C-PCM": 50.5}, "energy_without_thermal_terms_by_ωB97M-V_kJ_per_mol": -10.4, "centre": "Si2", "centre's_charge": 0.59, "centre's_neighbours": [{"atoms": "Si2–Ge4", "group": "GeH₃, which leaves", "length_ang": 2.762, "bond_order": 0.47, "charge": -0.14}, {"atoms": "Si2–Si1", "group": "SiH₃", "length_ang": 2.438, "bond_order": 0.8, "charge": 0.21, "angle_from_the_leaving_atom": 177}, {"atoms": "Si2–Si3", "group": "SiH₃", "length_ang": 2.342, "bond_order": 0.95, "charge": 0.34, "angle_from_the_leaving_atom": 86}, {"atoms": "Si2–O8", "group": "OH", "length_ang": 1.726, "bond_order": 0.62, "charge": -0.84, "hydrogen_bonds_accepted": 2, "angle_from_the_leaving_atom": 82}, {"atoms": "Si2–H12", "group": "H", "length_ang": 1.494, "bond_order": 0.88, "charge": -0.16, "angle_from_the_leaving_atom": 84}]}, {"point": "intermediate 2", "what": "an intermediate with the bond broken and a new group on the centre", "molecules": "Si₃H₈O + GeH₃⁻ + 3 H₂O", "free_energy_at_25_C_kJ_per_mol": {"ωB97M-V": 15.9, "PBE0-D3(BJ)": 23.7, "r²SCAN-D4": 22.0, "LC-ωPBE-D3(BJ)": 37.9, "ωB97M-V in C-PCM": 5.9}, "energy_without_thermal_terms_by_ωB97M-V_kJ_per_mol": -48.6, "centre": "Si2", "centre's_charge": 0.6, "centre's_neighbours": [{"atoms": "Si2–Ge4", "group": "GeH₃, which leaves", "length_ang": 3.097, "bond_order": 0.26, "charge": -0.27}, {"atoms": "Si2–Si1", "group": "SiH₃", "length_ang": 2.339, "bond_order": 0.96, "charge": 0.32, "angle_from_the_leaving_atom": 76}, {"atoms": "Si2–Si3", "group": "SiH₃", "length_ang": 2.337, "bond_order": 0.97, "charge": 0.34, "angle_from_the_leaving_atom": 76}, {"atoms": "Si2–O5", "group": "OH", "length_ang": 1.72, "bond_order": 0.61, "charge": -0.91, "hydrogen_bonds_accepted": 1, "angle_from_the_leaving_atom": 174}, {"atoms": "Si2–H12", "group": "H", "length_ang": 1.482, "bond_order": 0.92, "charge": -0.14, "angle_from_the_leaving_atom": 75}], "imaginary_modes_counted_as_real_per_cm": ["46i"]}, {"point": "saddle 3", "what": "Between the two ends of its descents, H19 moves from O5 to Ge4.", "unstable_mode_per_cm": "1361i", "that_mode_mostly_changes": ["O5–H19", "Ge4–H19"], "free_energy_at_25_C_kJ_per_mol": {"ωB97M-V": 36.3, "PBE0-D3(BJ)": 40.2, "r²SCAN-D4": 26.7, "LC-ωPBE-D3(BJ)": 52.5, "ωB97M-V in C-PCM": 27.5}, "energy_without_thermal_terms_by_ωB97M-V_kJ_per_mol": -15.7, "centre": "Si2", "centre's_charge": 0.68, "centre's_neighbours": [{"atoms": "Si2–Ge4", "group": "GeH₃, which leaves", "length_ang": 4.062, "bond_order": 0, "charge": -0.1}, {"atoms": "Si2–Si1", "group": "SiH₃", "length_ang": 2.359, "bond_order": 0.95, "charge": 0.33, "angle_from_the_leaving_atom": 71}, {"atoms": "Si2–Si3", "group": "SiH₃", "length_ang": 2.354, "bond_order": 0.96, "charge": 0.34, "angle_from_the_leaving_atom": 139}, {"atoms": "Si2–O5", "group": "OH", "length_ang": 1.645, "bond_order": 0.82, "charge": -0.95, "hydrogen_bonds_accepted": 2, "angle_from_the_leaving_atom": 44}, {"atoms": "Si2–H12", "group": "H", "length_ang": 1.496, "bond_order": 0.89, "charge": -0.17, "angle_from_the_leaving_atom": 112}], "other_changing_bonds": [{"atoms": "Ge4–H19", "length_ang": 1.826, "bond_order": 0.57}, {"atoms": "O5–H19", "length_ang": 1.265, "bond_order": 0.36}]}, {"point": "the products' complex", "molecules": "Si₃H₇O⁻ + GeH₄ + 3 H₂O", "free_energy_at_25_C_kJ_per_mol": {"ωB97M-V": -49.7, "PBE0-D3(BJ)": -32.6, "r²SCAN-D4": -43.9, "LC-ωPBE-D3(BJ)": -40.4, "ωB97M-V in C-PCM": -44.8}, "energy_without_thermal_terms_by_ωB97M-V_kJ_per_mol": -96.3, "centre": "Si2", "centre's_charge": 0.72, "centre's_neighbours": [{"atoms": "Si2–Ge4", "group": "GeH₄, which leaves", "length_ang": 4.745, "bond_order": 0, "charge": 0.39}, {"atoms": "Si2–Si1", "group": "SiH₃", "length_ang": 2.363, "bond_order": 0.94, "charge": 0.3}, {"atoms": "Si2–Si3", "group": "SiH₃", "length_ang": 2.362, "bond_order": 0.94, "charge": 0.31}, {"atoms": "Si2–O7", "group": "O", "length_ang": 1.617, "bond_order": 0.9, "charge": -1.02, "hydrogen_bonds_accepted": 3}, {"atoms": "Si2–H12", "group": "H", "length_ang": 1.503, "bond_order": 0.87, "charge": -0.19}], "imaginary_modes_counted_as_real_per_cm": ["47i"]}], "barrier": {"at_25_C_kJ_per_mol": {"ωB97M-V": 56.8, "PBE0-D3(BJ)": 62.7, "r²SCAN-D4": 59.2, "LC-ωPBE-D3(BJ)": 79.4, "ωB97M-V in C-PCM": 50.5}, "range_over_the_methods_kJ_per_mol": 28.9, "that_range_as_percent_of_ωB97M-V's_barrier": 51, "by_ωB97M-V_it_runs": "from the separate reactants to saddle 2", "its_parts_by_ωB97M-V_kJ_per_mol": {"energy_in_a_vacuum": -99.0, "the_continuum": 88.6, "zero_point_energy": 10.5, "thermal_enthalpy": -1.4, "minus_T_times_entropy": 58.1}, "the_same_rise_by_the_structures'_B3LYP-D4_kJ_per_mol": 79.9}, "rates": [{"celsius": 25, "barrier_by_ωB97M-V_kJ_per_mol": 56.8, "log10_of_the_rate_per_second_with_1_mol_per_L_of_etchant": {"ωB97M-V": 2.8, "PBE0-D3(BJ)": 1.8, "r²SCAN-D4": 2.4, "LC-ωPBE-D3(BJ)": -1.1, "ωB97M-V in C-PCM": 4.0}, "log10_of_the_dilute_rate_constant_from_the_separate_reactants_by_ωB97M-V_L_per_mol_s": 2.8}, {"celsius": 80, "barrier_by_ωB97M-V_kJ_per_mol": 67.1, "log10_of_the_rate_per_second_with_1_mol_per_L_of_etchant": {"ωB97M-V": 2.9, "PBE0-D3(BJ)": 2.1, "r²SCAN-D4": 2.6, "LC-ωPBE-D3(BJ)": -0.4, "ωB97M-V in C-PCM": 3.9}}], "another_path": {"mechanism": "direct: no adduct of the new group was found to lie on the path", "points": ["the reactants' complex", {"point": "saddle 4", "what": "Between the two ends of its descents, Si2–O5 forms, Si2–Ge4 breaks and H19 moves from O5 to O6.", "unstable_mode_per_cm": "86i", "that_mode_mostly_changes": ["Si2–O5"], "free_energy_at_25_C_kJ_per_mol": {"ωB97M-V": 62.5, "PBE0-D3(BJ)": 68.1, "r²SCAN-D4": 63.0, "LC-ωPBE-D3(BJ)": 70.5, "ωB97M-V in C-PCM": 61.2}, "energy_without_thermal_terms_by_ωB97M-V_kJ_per_mol": 2.8, "centre": "Si2", "centre's_charge": 0.17, "centre's_neighbours": [{"atoms": "Si2–Ge4", "group": "GeH₃, which leaves", "length_ang": 2.432, "bond_order": 0.9, "charge": 0.13}, {"atoms": "Si2–Si1", "group": "SiH₃", "length_ang": 2.334, "bond_order": 0.99, "charge": 0.41, "angle_from_the_leaving_atom": 104}, {"atoms": "Si2–Si3", "group": "SiH₃", "length_ang": 2.331, "bond_order": 0.99, "charge": 0.41, "angle_from_the_leaving_atom": 105}, {"atoms": "Si2–O5", "group": "OH", "length_ang": 2.508, "bond_order": 0.11, "charge": -0.98, "hydrogen_bonds_accepted": 1, "angle_from_the_leaving_atom": 177}, {"atoms": "Si2–H12", "group": "H", "length_ang": 1.484, "bond_order": 0.95, "charge": -0.11, "angle_from_the_leaving_atom": 101}], "other_changing_bonds": [{"atoms": "O5–H19", "length_ang": 1.42, "bond_order": 0.28}, {"atoms": "O6–H19", "length_ang": 1.073, "bond_order": 0.59}]}, "intermediate 2", "saddle 3", "the products' complex"], "barrier_at_25_C_kJ_per_mol": {"ωB97M-V": 62.5, "PBE0-D3(BJ)": 68.1, "r²SCAN-D4": 63.0, "LC-ωPBE-D3(BJ)": 70.5, "ωB97M-V in C-PCM": 61.2}}, "net_reaction": {"about": "That bond's reaction with the neutral reagent, between separate molecules in the continuum with no explicit water, each at 1 mol/L but for water, which is pure. Against eight measured equilibria, ωB97M-V's net reactions are 28 kJ/mol (109%) too favourable for the four in which HF replaces a borate's OH, and 6 (47%) off on average for the rest.", "smiles": "O + [SiH3][SiH]([SiH3])[GeH3] >> O[SiH]([SiH3])[SiH3] + [GeH4]", "free_energy_at_25_C_kJ_per_mol": {"ωB97M-V": -45.3, "PBE0-D3(BJ)": -28.9, "r²SCAN-D4": -41.1, "LC-ωPBE-D3(BJ)": -35.9, "CCSD(T)": -39.2, "ωB97M-V in C-PCM": -49.6}, "energy_without_thermal_terms_by_ωB97M-V_kJ_per_mol": -26.5}, "starts_in_the_search": 9031, "series": ["SiH–GeH₃, with SiH₃ or GeH₃ on the centre, in which what changes is the number of GeH₃ groups on the centre", "SiH(SiH₃)₂–GeH₃ with each etchant"], "structures_ang": {"the separate cluster": ["Si 1.627 1.515 -0.111", "Si -0.474 0.474 -0.096", "Si -0.843 -0.536 1.988", "Ge -0.568 -1.183 -1.822", "H 1.716 2.557 0.947", "H 2.687 0.503 0.139", "H 1.893 2.158 -1.426", "H -1.531 1.496 -0.341", "H -0.797 0.468 3.085", "H -2.167 -1.211 2.024", "H 0.210 -1.555 2.241", "H 0.528 -2.243 -1.591", "H -0.344 -0.548 -3.210", "H -1.937 -1.895 -1.826"], "the reactants' complex": ["Si 1.423 -3.079 1.521", "Si 0.557 -1.163 0.481", "Si 2.306 0.363 0.158", "Ge -0.410 -1.814 -1.608", "O -0.456 2.272 -2.381", "O -1.433 2.622 0.020", "O -0.070 2.424 2.234", "O -3.126 0.633 -0.083", "H 2.460 -3.697 0.652", "H 0.355 -4.086 1.760", "H 2.051 -2.745 2.828", "H -0.490 -0.572 1.357", "H 2.942 0.713 1.456", "H 3.338 -0.275 -0.703", "H 1.852 1.611 -0.503", "H -1.407 -2.974 -1.406", "H 0.695 -2.290 -2.573", "H -1.169 -0.652 -2.283", "H -0.514 1.315 -2.518", "H -1.950 3.440 0.035", "H -0.832 2.417 -1.448", "H -0.607 2.499 1.372", "H -0.202 1.511 2.526", "H -2.471 1.411 -0.045", "H -2.843 0.113 -0.849"], "saddle 1": ["Si 0.883 0.187 2.351", "Si -0.763 0.239 0.697", "Si -1.837 -1.800 0.317", "Ge -2.529 1.523 1.805", "O 0.966 -0.889 -0.501", "O 0.145 -0.908 -2.962", "O 2.912 0.767 -0.915", "O 1.645 1.427 -3.314", "H 1.399 -1.193 2.561", "H 2.036 1.057 1.989", "H 0.381 0.669 3.671", "H -0.525 1.121 -0.472", "H -0.986 -2.946 0.740", "H -2.168 -1.983 -1.122", "H -3.119 -1.911 1.072", "H -3.822 1.721 0.959", "H -2.116 2.967 2.222", "H -3.027 0.867 3.126", "H 1.240 -1.738 -0.126", "H 0.541 -1.666 -3.416", "H 0.460 -0.980 -1.993", "H 2.169 0.098 -0.696", "H 2.883 1.420 -0.200", "H 1.073 0.626 -3.312", "H 2.158 1.322 -2.480"], "intermediate 1": ["Si -1.148 0.879 -2.299", "Si 0.109 0.480 -0.375", "Si 2.373 1.016 -0.558", "Ge -0.078 3.370 -0.236", "O 0.119 -1.293 -0.247", "O 1.356 -2.161 2.045", "O -1.100 -3.227 2.945", "O -2.268 -2.422 0.500", "H -0.387 1.732 -3.251", "H -1.506 -0.372 -3.039", "H -2.437 1.563 -1.998", "H -0.548 0.666 0.942", "H 3.253 -0.186 -0.705", "H 2.876 1.753 0.635", "H 2.613 1.867 -1.756", "H 0.348 4.457 -1.314", "H 0.631 4.019 1.029", "H -1.551 3.898 0.045", "H 0.477 -1.766 -1.016", "H 0.968 -1.877 1.180", "H 2.031 -2.817 1.813", "H -1.613 -2.980 2.144", "H -0.195 -2.908 2.731", "H -1.430 -2.000 0.185", "H -2.893 -1.688 0.596"], "saddle 2": ["Si -1.338 -1.509 -2.788", "Si -0.141 -1.196 -0.686", "Si 2.031 -1.363 -1.548", "Ge 1.090 -0.796 1.754", "O 0.846 2.510 0.154", "O -1.023 3.478 2.054", "O -2.195 0.896 2.074", "O -0.850 0.331 -0.308", "H -2.838 -1.489 -2.749", "H -0.977 -0.566 -3.897", "H -0.983 -2.867 -3.310", "H -0.630 -2.464 -0.067", "H 2.117 -1.853 -2.958", "H 2.648 -0.006 -1.535", "H 2.892 -2.250 -0.716", "H 1.945 -2.038 2.239", "H 2.124 0.366 2.060", "H 0.151 -0.632 3.021", "H 1.585 2.150 0.670", "H -0.318 3.254 1.407", "H -1.504 2.628 2.153", "H -1.733 0.648 1.240", "H -1.711 0.401 2.755", "H 0.284 1.722 -0.030", "H -1.472 0.644 -0.989"], "intermediate 2": ["Si -1.251 1.070 -0.215", "Si 0.938 0.274 -0.432", "Si 1.166 -1.123 -2.291", "Ge 0.599 2.164 -2.862", "O 1.274 -0.678 0.961", "O -1.610 -1.331 3.400", "O -0.490 -2.758 1.328", "O 0.568 0.351 3.382", "H -1.328 2.545 -0.025", "H -1.943 0.479 0.976", "H -2.086 0.708 -1.393", "H 1.994 1.302 -0.270", "H 2.265 -0.726 -3.213", "H -0.099 -1.189 -3.072", "H 1.472 -2.534 -1.883", "H -0.186 1.973 -4.238", "H 2.008 2.539 -3.510", "H 0.124 3.664 -2.596", "H 0.697 -1.476 1.054", "H -2.371 -0.834 3.061", "H -0.879 -0.664 3.450", "H -1.105 -2.787 0.580", "H -0.987 -2.303 2.053", "H 0.894 0.052 2.493", "H 0.334 1.284 3.262"], "saddle 3": ["Si 0.690 -1.454 2.593", "Si 0.580 0.444 1.196", "Si 2.621 0.603 0.034", "Ge -2.935 -1.581 0.993", "O -0.685 0.361 0.147", "O -1.186 2.718 -1.213", "O -0.151 -0.511 -2.352", "O 0.619 1.941 -3.299", "H 1.917 -1.374 3.436", "H 0.777 -2.705 1.791", "H -0.475 -1.580 3.510", "H 0.484 1.641 2.088", "H 2.646 1.773 -0.888", "H 3.758 0.749 0.986", "H 2.865 -0.618 -0.782", "H -2.505 -3.074 1.250", "H -4.152 -1.801 0.018", "H -3.699 -1.278 2.336", "H -1.626 -0.413 0.487", "H -0.577 2.586 -1.969", "H -1.072 1.890 -0.689", "H 0.516 -1.211 -2.281", "H -0.351 -0.245 -1.414", "H 1.509 2.128 -2.964", "H 0.434 1.011 -3.014"], "the products' complex": ["Si 0.058 0.294 -2.805", "Si -0.073 -1.275 -1.042", "Si -2.306 -1.282 -0.269", "Ge -1.199 2.701 1.292", "O 2.524 1.147 0.036", "O 0.155 -0.881 2.630", "O 1.011 -1.021 0.130", "O 2.936 -2.797 0.544", "H -0.898 -0.067 -3.893", "H 1.419 0.338 -3.413", "H -0.272 1.680 -2.374", "H 0.104 -2.608 -1.712", "H -3.249 -1.524 -1.400", "H -2.696 0.010 0.359", "H -2.550 -2.351 0.742", "H -2.533 3.075 0.622", "H -1.478 1.841 2.538", "H -0.460 3.983 1.716", "H -0.334 1.908 0.304", "H 0.469 -0.917 1.679", "H -0.346 -0.054 2.691", "H 1.937 0.334 0.071", "H 1.919 1.884 0.206", "H 2.213 -2.122 0.383", "H 3.649 -2.297 0.967"], "saddle 4": ["Si 0.865 -1.297 0.265", "Si -0.818 -0.716 -1.243", "Si -0.194 0.906 -2.797", "Ge -1.140 -2.734 -2.561", "O -0.605 1.391 0.100", "O -1.514 0.934 2.376", "O 2.450 2.205 1.924", "O 0.761 1.045 3.777", "H 0.365 -1.341 1.664", "H 1.994 -0.329 0.204", "H 1.444 -2.642 -0.026", "H -2.164 -0.535 -0.647", "H 0.013 0.331 -4.162", "H 1.090 1.554 -2.418", "H -1.234 1.960 -2.939", "H 0.152 -3.168 -3.308", "H -1.560 -3.980 -1.730", "H -2.221 -2.605 -3.670", "H -1.128 1.146 1.397", "H -0.114 0.983 3.294", "H -2.096 1.675 2.596", "H 2.485 1.591 1.176", "H 0.294 1.737 0.200", "H 1.018 0.127 3.948", "H 1.855 1.762 2.577"]}, "run_times": ["search by a learned potential (OrbMol-v2) plus a model of solvation (25 atoms): 522 s on 32 vCPUs (AMD EPYC).", "convergence of saddles, with the descents to their ends, by B3LYP-D4 in C-PCM water, in PySCF, 4 runs (25 atoms): 357 to 1,051 s each on 8 vCPUs (AMD EPYC, Intel Xeon).", "relaxation of the lowest candidates by B3LYP-D4 in C-PCM water, in PySCF, 5 runs (25 atoms): 134 to 671 s each on 8 vCPUs (AMD EPYC, Intel Xeon).", "vibrations by B3LYP-D4 in C-PCM water, in PySCF, 9 runs (14 to 25 atoms): 124 to 825 s each on 16 vCPUs (AMD EPYC, Intel Xeon).", "def2-TZVPD single points in PySCF, in four functionals in SMD water, and in ωB97M-V also in C-PCM and a vacuum, 13 runs (3 to 25 atoms): 18 to 702 s each on 4 vCPUs (AMD EPYC, Intel Xeon).", "search by a learned potential (OrbMol-v2) plus a model of solvation, 3 runs (11 to 14 atoms): 17 to 298 s each on 16 vCPUs (AMD EPYC).", "relaxation of the lowest candidates by B3LYP-D4 in C-PCM water, in PySCF, 5 runs (3 to 14 atoms): 17 to 144 s each on 4 vCPUs (AMD EPYC).", "vibrations by B3LYP-D4 in C-PCM water, in PySCF, 4 runs (3 to 12 atoms): 7 to 205 s each on 4 vCPUs (AMD EPYC).", "search by a learned potential (OrbMol-v2) plus a model of solvation, 2 runs (3 to 5 atoms): 10 to 15 s each on 4 vCPUs (AMD EPYC)."]}